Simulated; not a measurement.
{"formula": "Ti4Ru5Zn", "space_group": "P4/mmm", "property": "orbital make-up of the electronic states", "method": {"name": "r²SCAN, with Löwdin's projections of the states", "program": "our DFT code", "known_error": "In our tests on 61 crystals, our DFT code and VASP agreed within 0.05 eV on a centre and 1 point on a share nine times in ten, but another choice of orbitals often changes a share by 10 to 60% of itself, and typically moves a centre by 0.1 eV, or by 0.3 for an early metal's d and 0.7 for a metal's p."}, "notes": ["Our DFT code projects the states on free atoms' orbitals, made orthogonal by Löwdin's method, and our own script averages over energy, so counts and shares are approximate.", "A shell's centre is the mean energy of the middle 80% of its filled states, over all its element's atoms, and its marks are the means around their 10% and 90% points. Its count includes its share of the bonds, so a formally empty shell has one too.", "In our tests against measurement (in arXiv:1505.05245 and arXiv:2007.11150), r²SCAN put the d states of Zn and Cd 1.6 to 3.2 eV too high.", "Energies are from the Fermi level, and states are counted down to −12 eV, or −17 for Ti 3d and Zn 3d. A shell may have gaps between its marks, so its centre is a mean and needn't be a level. Weight in a distant band can pull a mark far out, and the centre too.", "Densities of states are of both spins, and are converged to about 5%, except beside narrow peaks and in dips. Those at the Fermi level are averaged over about 0.1 eV, so beside a steep edge they take in its tail.", "The rest of the states lies in shells that aren't named, such as most elements' outer s, or in no orbital, as between the atoms. Most metals' empty p shells aren't projected on, so their neighbours' counts and shares take in part of that weight."], "values": {"filled_shells": {"Ti 3d": {"electrons_per_atom": 2.8, "centre_eV": -2.38, "lower_mark_eV": -4.2, "upper_mark_eV": -0.7}, "Ru 4d": {"electrons_per_atom": 7.5, "centre_eV": -2.46, "lower_mark_eV": -4.2, "upper_mark_eV": -0.8}, "Zn 3d": {"electrons_per_atom": 9.9, "centre_eV": -6.83, "lower_mark_eV": -7.1, "upper_mark_eV": -6.1}}, "states_at_the_fermi_level_per_eV_per_atom": 0.42, "mean_states_per_eV_per_atom_in_ranges_from_the_fermi_level": {"−1.5 to 0 eV": 0.95, "−0.3 to 0 eV": 0.45, "0 to 0.3 eV": 0.32, "0 to 1.5 eV": 0.55}, "shares_at_the_fermi_level_percent": {"Ru 4d": 40, "Ti 3d": 33, "Zn 3d": 1, "the rest": 26}, "states_at_the_fermi_level_per_eV_per_atom_of_its_element": {"Ti 3d": 0.35, "Ru 4d": 0.34, "Zn 3d": 0.033}}, "structure": {"cell": {"a": 3.066, "c": 15.115}, "sites": [["Ti", "2g", 0, 0, 0.1028], ["Ti", "2g", 0, 0, 0.308], ["Ru", "1c", 0.5, 0.5, 0], ["Ru", "2h", 0.5, 0.5, 0.2004], ["Ru", "2h", 0.5, 0.5, 0.3996], ["Zn", "1b", 0, 0, 0.5]], "relaxed_in": "r²SCAN", "starting_structure": "a calculated one from the Alexandria database"}, "ground_state": {"method": "r²SCAN", "program": "our DFT code", "energy_above_hull_meV_per_atom": 2, "magnetic_order": "none"}, "notes_on_the_results": {"notes": ["Within 1.5 eV of the Fermi level the density of states, per eV and atom and averaged over about 0.1 eV, is highest (2.04) at the upper end of that range. Within 1.5 eV of the Fermi level it is lowest (0.22) at +0.60 eV."]}, "run_times": {"this_property": ["Our DFT code, r²SCAN single point with density of states (10 atoms, 432 k-points, 2,205-point k-mesh for the density of states): 18 s on 16 vCPUs (AMD EPYC)."]}}